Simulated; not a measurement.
{"formula": "K4TlF5", "space_group": "I4/m", "property": "orbital make-up of the electronic states", "method": {"name": "r²SCAN, with Löwdin's projections of the states", "program": "our DFT code", "known_error": "In our tests on 61 crystals, our DFT code and VASP agreed within 0.05 eV on a centre and 1 point on a share nine times in ten, but another choice of orbitals often changes a share by 10 to 60% of itself, and typically moves a centre by 0.1 eV, or by 0.3 for an early metal's d and 0.7 for a metal's p."}, "notes": ["Our DFT code projects the states on free atoms' orbitals, made orthogonal by Löwdin's method, and our own script averages over energy, so counts and shares are approximate.", "A shell's centre is the mean energy of the middle 80% of its filled states, over all its element's atoms, and its marks are the means around their 10% and 90% points. Its count includes its share of the bonds, so a formally empty shell has one too.", "What a shell has below the lowest energy that is counted, as in the 2s bands of N, O and F, is left out, so its count can be short.", "Energies are from the valence-band top, and states are counted down to −12 eV, or −17 for K 3p and Tl 6s. A shell may have gaps between its marks, so its centre is a mean and needn't be a level. Weight in a distant band can pull a mark far out, and the centre too.", "The shares of the highest filled and the lowest empty state are means over any states that are degenerate with them. Those within 0.3 eV can differ, since a flatter band nearby can outweigh that state.", "The rest of the states lies in shells that aren't named, such as most elements' outer s, or in no orbital, as between the atoms. At the lowest empty state it is so large that the named shells are a poor description. Most metals' empty p shells aren't projected on, so their neighbours' counts and shares take in part of that weight.", "These states are calculated without spin–orbit coupling, which would split Tl 6p.", "The remaining notes are on the crystal's structure and ground state.", "Without spin–orbit coupling, the gap in r²SCAN of a halide of Tl or Pb is typically about 10% too narrow.", "With spin–orbit coupling a gap in r²SCAN is usually too narrow, so it needn't be nearer the real one than the gap without."], "structure": {"cell": {"a": 8.493, "c": 5.373}, "sites": [["K", "8h", 0.199, 0.3972, 0], ["Tl", "2a", 0, 0, 0], ["F", "2b", 0, 0, 0.5], ["F", "8h", 0.1034, 0.6919, 0]], "relaxed_in": "r²SCAN", "starting_structure": "a calculated one from the Alexandria database"}, "values": {"filled_shells": {"K 3p": {"electrons_per_atom": 6.0, "centre_eV": -11.59, "lower_mark_eV": -11.8, "upper_mark_eV": -11.5}, "Tl 6s": {"electrons_per_atom": 1.8, "centre_eV": -2.86, "lower_mark_eV": -4.7, "upper_mark_eV": -0.2}, "Tl 6p": {"electrons_per_atom": 0.5, "centre_eV": -2.65, "lower_mark_eV": -6.9, "upper_mark_eV": -2.2}, "F 2p": {"electrons_per_atom": 5.8, "centre_eV": -2.29, "lower_mark_eV": -2.8, "upper_mark_eV": -1.9}}, "shares_within_0.3_eV_of_the_valence_band_top_percent": {"F 2p": 55, "Tl 6s": 40, "Tl 6p": 1, "the rest": 4}, "shares_within_0.3_eV_of_the_conduction_band_bottom_percent": {"Tl 6p": 66, "F 2p": 6, "Tl 6s": 1, "the rest": 28}, "shares_of_the_highest_filled_state_percent": {"F 2p": 56, "Tl 6s": 42, "the rest": 2}, "shares_of_the_lowest_empty_state_percent": {"Tl 6p": 53, "F 2p": 7, "the rest": 40}}, "ground_state": {"method": "r²SCAN", "program": "our DFT code", "energy_above_hull_meV_per_atom": 11, "magnetic_order": "none"}, "notes_on_the_results": {"notes": ["The highest energy at which K 3p holds most of the states is −11.40 eV, and the next band begins 1.85 eV above that."]}, "run_times": {"this_property": ["Our DFT code, r²SCAN single point with density of states (10 atoms, 6×6×6 k-mesh, 12×12×12 k-mesh for the density of states): 9 s on 16 vCPUs (AMD EPYC)."]}}